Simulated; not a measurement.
{"material": "amorphous SiO₂/largely crystalline HfO₂ with an oxide layer of 50% Nb and 50% Tm", "family": "dipole layers between amorphous silica and largely crystalline hafnia", "design": {"dopant": "Tm", "codopant": "Nb", "share": 50}, "added_cations_1e14_per_cm2": {"Nb": 3.63, "Tm": 3.63}, "method": "Learned potentials made this structure. NEP89 quenched the two films, and PET-MAD relaxed them, and then, with every mass set to 25 u, melted the middle of the stack at 5000 K, held it at 3200 K for 4.5 ps, cooled it to 1400 K in 9 ps and then to 100 K, and relaxed it. r²SCAN in our DFT code at 500 eV (PAW, Γ point, dipole correction) then relaxed it for up to 12 steps, towards 0.12 eV/Å. Atoms tagged 0 stayed where the potentials put them, and those tagged 2 moved as one body. The undoped stacks' and crystalline oxides' values were calculated beforehand in our DFT code, with the same PAW files. A threshold shift is the vacuum step of a blank, which is the same stack with a layer of HfO₂, less this stack's. The learned potential is poor for open 4f shells, so it melted Lu in place of Tm, and only the DFT relaxation tells the two apart. There Tm is trivalent, with its 4f electrons held in the core, so their levels are left out of the gap.", "check_against_measurements": "This method missed its check: for six elements, differences between mean shifts were 0.32 V off, where 0.25 was allowed and predicting no change gives 0.44. That supports a large change's direction, and not its size. The other quantities are unchecked. No measured shift was compared for Nb. No measured shift was compared for Tm.", "limits": "There is no silicon channel, gate metal or fixed charge, and the layer was put at the interface by hand. The potentials have no explicit long-range electrostatics. PET-MAD's energies favour large dipoles more than r²SCAN's do, so it probably exaggerates differences between layers. The slab's free faces can set its gap. The melt's height is fixed by an assumed volume for each oxide, which the added thickness mostly repeats.", "note": "This is one small glass. Its step scatters from glass to glass by 0.6 to 1.2 V, depending on the layer, so only the mean of many is a prediction. A state's shares are as our DFT code divides it among the atoms, and another division would give other shares.", "caution": "Some of these results are doubtful; see the notes after them.", "zero_of_the_shifts": "The blank only adds HfO₂ to HfO₂, which should shift nothing, yet its vacuum step lies 0.26 ± 0.05 V from that of the stack with no layer, for an unknown cause. So the zero of these shifts is unsure by about that much, and those from the blank were mostly more negative than the measured ones. This layer's mean shift is negative from the blank and positive from the stack with no layer, so the calculation doesn't show which way it moves a threshold.", "threshold_shift_of_all_cells_V": {"mean": -0.153, "standard_error": 0.073, "cells": 128, "mean_from_the_stack_with_no_layer": 0.112}, "r2SCAN": {"vacuum_step_hafnia_less_silica_eV": -1.614, "slab_gap_eV": 3.638, "highest_filled_state_shares": {"Si": 0.03, "O": 0.94, "Hf": 0.01, "Tm": 0.01, "Nb": 0.0}, "lowest_empty_state_shares": {"Si": 0.01, "O": 0.33, "Hf": 0.03, "Tm": 0.01, "Nb": 0.63}, "threshold_shift_V": -0.361, "largest_force_left_eV_per_angstrom": 0.098, "dopants": {"Nb": {"effective_coordination_number": 4.87, "oxygen_bond_angstrom": 1.929, "share_of_its_oxygens_on_Si": 0.33, "share_of_its_oxygens_on_Hf": 0.33}, "Tm": {"effective_coordination_number": 5.54, "oxygen_bond_angstrom": 2.23, "share_of_its_oxygens_on_Si": 0.5, "share_of_its_oxygens_on_Hf": 0.22}}, "Si_O_Si_bridges": 42, "oxygens_on_one_Si": 13, "O_O_bonds": 0}, "structure_from_the_learned_potentials": {"cell_angstrom": [10.5, 10.5, 30.0], "elements": "Si Si O O O Si O Si Si O O Si O O Si O O O O O O Si O O Si Si Si Si O O O Si O O O O Si O Si O O O O O Si O O O Si O O Si O Si O O Si O O O Si O Si O O O O O Si O Si O O O O Hf O Hf O Hf O O Hf O Hf Hf O O Hf O O O Hf O Hf O Hf O O O Hf O Hf O Hf Hf O Hf O O O O O O O O O O O O Hf O O O O Hf Hf O O Hf O O O Hf Hf Hf O Hf O O Hf O O O O O O O Tm O O Nb O Nb O Tm O O Nb Tm O Nb O O O O Tm O", "tags": "011011000100011110110110101111011001110111111100100100111010000011000100212111112222122221121212211111221112212111212121221212121222212221112211111111111111111111111111", "positions_angstrom": [[5.265, 9.789, 6.522], [7.509, 5.783, 9.592], [0.023, 7.27, 12.094], [4.364, 3.748, 6.927], [8.682, 5.384, 10.743], [2.056, 5.092, 12.36], [2.082, 4.79, 7.578], [4.171, 7.804, 8.536], [0.012, 1.104, 7.249], [0.728, 9.646, 11.181], [4.382, 6.175, 8.255], [0.307, 8.926, 6.258], [2.952, 1.602, 7.732], [7.882, 3.824, 13.117], [9.996, 8.674, 11.502], [7.903, 1.208, 12.491], [1.52, 1.118, 12.668], [5.263, 8.869, 7.9], [9.279, 2.911, 11.025], [0.13, 8.013, 14.62], [6.665, 4.502, 9.048], [4.222, 9.707, 13.509], [1.787, 2.929, 9.466], [0.81, 10.486, 6.361], [4.792, 1.538, 15.183], [8.231, 9.89, 6.495], [0.191, 6.714, 13.622], [4.642, 6.227, 11.108], [3.007, 6.05, 11.532], [0.283, 3.136, 14.357], [0.596, 0.721, 8.747], [6.794, 0.62, 13.497], [2.674, 3.709, 12.968], [3.448, 6.298, 5.886], [4.139, 8.991, 5.596], [7.447, 7.106, 18.594], [2.029, 10.462, 11.626], [6.564, 2.86, 11.085], [2.056, 1.378, 9.065], [1.589, 5.938, 13.69], [9.244, 8.339, 10.101], [7.725, 7.733, 14.545], [6.524, 6.508, 10.664], [1.648, 1.327, 15.722], [9.958, 4.335, 10.615], [6.014, 1.899, 14.155], [1.498, 8.148, 5.467], [10.365, 4.466, 9.054], [7.928, 2.725, 11.927], [6.758, 9.815, 5.836], [2.825, 8.132, 7.677], [5.708, 3.56, 9.924], [8.307, 6.558, 8.347], [2.994, 7.885, 6.07], [4.303, 7.643, 10.154], [2.719, 0.589, 10.291], [3.744, 3.94, 16.484], [8.932, 0.849, 6.886], [9.115, 9.266, 12.764], [9.318, 9.075, 5.568], [3.603, 5.219, 7.147], [0.397, 2.699, 7.139], [4.455, 2.186, 7.534], [5.073, 0.924, 6.697], [4.669, 4.611, 10.554], [0.693, 4.674, 11.561], [5.297, 2.321, 8.933], [10.45, 8.149, 7.676], [1.056, 3.74, 8.247], [5.258, 6.28, 12.694], [9.045, 8.014, 8.506], [8.076, 9.159, 7.928], [2.029, 5.674, 24.474], [3.774, 2.825, 15.221], [9.024, 5.674, 24.47], [8.982, 8.475, 19.036], [5.566, 7.04, 20.345], [3.791, 5.879, 20.421], [2.067, 7.009, 20.636], [7.197, 0.563, 20.358], [9.018, 2.865, 24.53], [2.023, 0.424, 24.48], [0.276, 1.716, 24.108], [0.279, 0.462, 22.524], [8.997, 3.248, 18.753], [9.031, 9.553, 23.01], [9.029, 0.425, 24.481], [0.275, 3.188, 22.721], [3.776, 6.964, 24.106], [0.18, 4.519, 18.925], [0.3, 7.521, 18.873], [5.526, 8.114, 24.533], [7.371, 5.872, 20.411], [5.522, 0.423, 24.466], [2.171, 8.383, 19.089], [7.284, 0.457, 22.523], [2.027, 4.301, 23.002], [9.026, 4.616, 20.881], [1.907, 4.553, 20.894], [2.164, 1.698, 20.259], [5.663, 3.382, 19.09], [7.139, 9.753, 18.72], [9.022, 4.299, 23.004], [7.262, 5.71, 22.524], [0.229, 5.967, 20.419], [3.803, 0.408, 20.443], [9.095, 1.905, 20.372], [5.519, 4.304, 23.006], [2.029, 2.866, 24.53], [8.996, 7.144, 20.613], [2.026, 8.116, 24.532], [0.434, 1.941, 18.463], [1.91, 9.717, 20.698], [3.975, 9.609, 18.924], [7.281, 8.434, 22.721], [7.213, 1.912, 18.764], [5.522, 5.672, 24.484], [8.946, 9.816, 20.819], [3.764, 0.455, 22.518], [7.366, 4.476, 18.906], [5.527, 9.545, 23.003], [5.519, 2.864, 24.53], [3.672, 7.093, 18.672], [3.778, 8.43, 22.713], [7.558, 10.459, 14.773], [3.771, 1.714, 24.1], [1.889, 3.397, 19.156], [3.774, 3.178, 22.705], [5.656, 4.558, 20.872], [7.276, 6.963, 24.108], [0.279, 8.434, 22.711], [0.281, 5.711, 22.519], [7.269, 3.184, 22.711], [0.172, 0.689, 20.325], [0.279, 6.968, 24.102], [2.028, 9.552, 23.004], [3.781, 5.707, 22.522], [5.486, 8.182, 18.671], [8.667, 8.4, 16.732], [8.827, 5.436, 16.774], [7.272, 1.718, 24.102], [9.032, 8.114, 24.533], [10.032, 10.2, 18.65], [2.453, 3.406, 17.282], [5.179, 3.649, 17.184], [5.746, 7.425, 16.787], [8.733, 2.588, 16.824], [3.777, 4.248, 19.273], [7.5, 0.726, 16.917], [5.439, 0.924, 16.5], [9.434, 5.762, 13.919], [1.857, 2.35, 14.054], [3.137, 9.546, 12.323], [9.041, 9.062, 14.729], [9.729, 0.033, 15.931], [8.856, 4.017, 15.113], [6.826, 5.544, 15.053], [5.247, 1.758, 20.24], [0.66, 0.518, 17.045], [4.802, 6.588, 14.841], [4.202, 8.498, 14.496], [7.601, 6.755, 16.429], [5.601, 9.829, 20.932], [5.714, 10.078, 12.891], [3.776, 0.59, 14.302], [1.744, 9.622, 17.448], [7.43, 5.96, 12.841], [3.546, 5.366, 15.855]]}, "structure_after_r2SCAN": {"cell_angstrom": [10.5, 10.5, 30.0], "elements": "Si Si O O O Si O Si Si O O Si O O Si O O O O O O Si O O Si Si Si Si O O O Si O O O O Si O Si O O O O O Si O O O Si O O Si O Si O O Si O O O Si O Si O O O O O Si O Si O O O O Hf O Hf O Hf O O Hf O Hf Hf O O Hf O O O Hf O Hf O Hf O O O Hf O Hf O Hf Hf O Hf O O O O O O O O O O O O Hf O O O O Hf Hf O O Hf O O O Hf Hf Hf O Hf O O Hf O O O O O O O Tm O O Nb O Nb O Tm O O Nb Tm O Nb O O O O Tm O", "tags": "011011000100011110110110101111011001110111111100100100111010000011000100212111112222122221121212211111221112212111212121221212121222212221112211111111111111111111111111", "positions_angstrom": [[5.265, 9.789, 6.522], [7.491, 5.795, 9.571], [0.006, 7.251, 12.06], [4.364, 3.748, 6.927], [8.647, 5.379, 10.73], [2.005, 5.064, 12.312], [2.082, 4.79, 7.578], [4.171, 7.804, 8.536], [0.012, 1.104, 7.249], [0.69, 9.608, 11.086], [4.382, 6.175, 8.255], [0.307, 8.926, 6.258], [2.952, 1.602, 7.732], [7.858, 3.808, 13.051], [9.974, 8.644, 11.46], [7.88, 1.186, 12.445], [1.436, 1.076, 12.586], [5.263, 8.869, 7.9], [9.228, 2.889, 10.951], [0.046, 7.984, 14.582], [6.665, 4.502, 9.048], [4.174, 9.717, 13.389], [1.788, 2.929, 9.466], [0.81, 10.486, 6.361], [4.704, 1.542, 15.057], [8.231, 9.89, 6.495], [0.151, 6.686, 13.584], [4.576, 6.218, 11.058], [2.938, 6.014, 11.453], [0.228, 3.089, 14.283], [0.596, 0.721, 8.747], [6.712, 0.608, 13.386], [2.622, 3.673, 12.89], [3.448, 6.298, 5.886], [4.139, 8.991, 5.596], [7.269, 7.027, 18.466], [1.977, 10.419, 11.564], [6.516, 2.846, 11.077], [2.056, 1.378, 9.065], [1.565, 5.93, 13.644], [9.189, 8.308, 10.095], [7.613, 7.659, 14.404], [6.495, 6.521, 10.621], [1.585, 1.232, 15.621], [9.91, 4.323, 10.592], [5.959, 1.898, 14.068], [1.498, 8.148, 5.467], [10.365, 4.466, 9.054], [7.897, 2.701, 11.876], [6.758, 9.815, 5.836], [2.825, 8.132, 7.677], [5.693, 3.565, 9.907], [8.307, 6.558, 8.347], [2.994, 7.885, 6.07], [4.263, 7.654, 10.149], [2.721, 0.574, 10.277], [3.576, 3.93, 16.356], [8.932, 0.849, 6.886], [9.065, 9.24, 12.692], [9.318, 9.075, 5.568], [3.603, 5.219, 7.147], [0.397, 2.699, 7.139], [4.455, 2.186, 7.534], [5.073, 0.924, 6.697], [4.634, 4.604, 10.513], [0.619, 4.652, 11.565], [5.297, 2.321, 8.933], [10.45, 8.149, 7.676], [1.056, 3.74, 8.247], [5.19, 6.278, 12.624], [9.045, 8.014, 8.506], [8.076, 9.159, 7.928], [1.828, 5.549, 24.29], [3.663, 2.813, 15.097], [8.824, 5.549, 24.286], [8.818, 8.372, 18.891], [5.378, 6.917, 20.191], [3.603, 5.762, 20.242], [1.881, 6.889, 20.46], [7.001, 0.449, 20.185], [8.817, 2.739, 24.346], [1.823, 0.298, 24.296], [0.075, 1.59, 23.924], [0.079, 0.337, 22.34], [8.811, 3.161, 18.638], [8.83, 9.428, 22.826], [8.829, 0.3, 24.297], [0.074, 3.063, 22.537], [3.576, 6.839, 23.922], [0.001, 4.414, 18.752], [0.11, 7.395, 18.71], [5.326, 7.988, 24.349], [7.183, 5.772, 20.239], [5.321, 0.298, 24.282], [1.988, 8.255, 18.9], [7.084, 0.331, 22.339], [1.827, 4.176, 22.818], [8.831, 4.484, 20.691], [1.703, 4.432, 20.719], [1.996, 1.579, 20.068], [5.488, 3.274, 18.935], [6.963, 9.668, 18.551], [8.821, 4.174, 22.82], [7.062, 5.585, 22.34], [0.045, 5.857, 20.241], [3.608, 0.286, 20.263], [8.935, 1.785, 20.219], [5.319, 4.178, 22.822], [1.828, 2.741, 24.346], [8.818, 7.023, 20.468], [1.826, 7.991, 24.348], [0.276, 1.824, 18.294], [1.725, 9.59, 20.521], [3.773, 9.502, 18.738], [7.08, 8.309, 22.537], [7.05, 1.827, 18.632], [5.321, 5.546, 24.3], [8.755, 9.696, 20.642], [3.564, 0.329, 22.334], [7.172, 4.387, 18.736], [5.327, 9.42, 22.819], [5.318, 2.739, 24.346], [3.502, 6.981, 18.512], [3.577, 8.305, 22.529], [7.399, 10.365, 14.656], [3.571, 1.589, 23.916], [1.699, 3.292, 18.977], [3.573, 3.053, 22.521], [5.47, 4.436, 20.698], [7.075, 6.838, 23.924], [0.079, 8.309, 22.527], [0.08, 5.586, 22.335], [7.068, 3.059, 22.527], [0.005, 0.575, 20.15], [0.079, 6.842, 23.918], [1.828, 9.427, 22.82], [3.58, 5.582, 22.338], [5.304, 8.093, 18.541], [8.508, 8.351, 16.611], [8.687, 5.398, 16.684], [7.072, 1.592, 23.918], [8.831, 7.989, 24.349], [9.895, 10.08, 18.489], [2.263, 3.374, 17.104], [5.006, 3.636, 17.056], [5.601, 7.345, 16.666], [8.581, 2.52, 16.702], [3.586, 4.111, 19.136], [7.37, 0.635, 16.783], [5.306, 0.906, 16.382], [9.398, 5.73, 13.869], [1.798, 2.304, 13.96], [3.043, 9.463, 12.27], [8.926, 8.994, 14.622], [9.589, -0.004, 15.771], [8.8, 3.971, 15.029], [6.698, 5.499, 14.94], [5.055, 1.623, 20.05], [0.54, 0.411, 16.882], [4.667, 6.578, 14.73], [4.24, 8.558, 14.432], [7.456, 6.691, 16.302], [5.408, 9.69, 20.74], [5.623, 10.124, 12.706], [3.705, 0.619, 14.137], [1.56, 9.459, 17.249], [7.38, 5.966, 12.758], [3.377, 5.365, 15.757]]}, "notes_on_the_results": {"known_limit": "Where our DFT code holds a lanthanide's 4f shell in the core, it uses pslibrary's PAW files with an added f projector. That projector was set by agreement with VASP, so a repeat in VASP isn't wholly independent. "}, "run_times": ["melt and quench of 2 cells with the learned potential PET-MAD, 64 runs (168 atoms): 2,195 to 6,364 s each on 4 vCPUs (AMD EPYC, Intel Xeon).", "r²SCAN relaxation in our DFT code, 128 runs (168 atoms): 156 to 834 s each on 16 vCPUs (AMD EPYC, Intel Xeon).", "HSE06 single point in our DFT code, 4 runs (168 atoms): 662 to 961 s each on 16 vCPUs (AMD EPYC)."]}